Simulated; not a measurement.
{"formula": "SrCa2Mg", "space_group": "P4mm", "property": "orbital make-up of the electronic states", "method": {"name": "r²SCAN, with Löwdin's projections of the states", "program": "our DFT code", "known_error": "In our tests on 61 crystals, our DFT code and VASP agreed within 0.05 eV on a centre and 1 point on a share nine times in ten, but another choice of orbitals often changes a share by 10 to 60% of itself, and typically moves a centre by 0.1 eV, or by 0.3 for an early metal's d and 0.7 for a metal's p."}, "notes": ["Our DFT code projects the states on free atoms' orbitals, made orthogonal by Löwdin's method, and our own script averages over energy, so counts and shares are approximate.", "Densities of states are of both spins, and are converged to about 5%, except beside narrow peaks and in dips. Those at the Fermi level are averaged over about 0.1 eV, so beside a steep edge they take in its tail.", "The rest of the states lies in shells that aren't named, such as most elements' outer s, or in no orbital, as between the atoms. Most metals' empty p shells aren't projected on, so their neighbours' counts and shares take in part of that weight.", "The empty d shells of Sr and Ca are projected on for the shares, and not for the counts.", "The d shells of Sr and Ca are wide enough to take in part of the neighbours' states, so their weight at the Fermi level can be too high."], "structure": {"cell": {"a": 4.092, "c": 9.642}, "sites": [["Sr", "1a", 0, 0, 0], ["Ca", "1a", 0, 0, 0.4193], ["Ca", "1b", 0.5, 0.5, 0.6918], ["Mg", "1b", 0.5, 0.5, 0.2291]], "relaxed_in": "r²SCAN", "starting_structure": "a calculated one from the Alexandria database"}, "values": {"states_at_the_fermi_level_per_eV_per_atom": 1.05, "mean_states_per_eV_per_atom_in_ranges_from_the_fermi_level": {"−1.5 to 0 eV": 0.72, "−0.3 to 0 eV": 1.1, "0 to 0.3 eV": 0.98, "0 to 1.5 eV": 1.12}, "shares_at_the_fermi_level_percent": {"Ca 3d": 37, "Sr 4d": 29, "the rest": 34}, "states_at_the_fermi_level_per_eV_per_atom_of_its_element": {"Sr 4d": 1.21, "Ca 3d": 0.78}}, "ground_state": {"method": "r²SCAN", "program": "our DFT code", "energy_above_hull_meV_per_atom": 32, "magnetic_order": "none"}, "notes_on_the_results": {"notes": ["This analysis names no shell of its elements.", "Within 1.5 eV of the Fermi level the density of states, per eV and atom and averaged over about 0.1 eV, is highest (1.68) at +0.70 eV. Within 1.5 eV of the Fermi level it is lowest (0.43) at the lower end of that range."]}, "run_times": {"this_property": ["Our DFT code, r²SCAN single point with density of states (4 atoms, 324 k-points, 1,792-point k-mesh for the density of states): 18 s on 4 vCPUs (AMD EPYC)."]}}